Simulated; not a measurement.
{"what": "Modifying a surface, as before an etch: added O, on Ge(110), with one H on each top Ge atom", "coverage": "36 O atoms in the cell, which is 26.5 per nm², or 6 for each (1×1) cell of the unreconstructed face", "series": "The coverage changes, through 1, 2, 6, 12, 24 and 36 in the cell.", "method": "Plane-wave PAW DFT in our DFT code, with a smooth cutoff centred on 570 eV, a Γ-centred 3×3 mesh, a dipole correction, and Gaussian smearing of 0.02 eV, extrapolated to zero. Slabs and gases were relaxed in r²SCAN+rVV10. RPBE, rev-vdW-DF2 and HSE06 are single points on the r²SCAN+rVV10 structures and lattice, and of those only rev-vdW-DF2 has dispersion. The cell keeps the untreated lattice, so a modified layer can be strained. Energies have no zero-point, thermal or spin–orbit terms, and none is a barrier. Each slab's energy had a search for lower electronic states, spin-polarised ones included (a lighter one in HSE06). Each gas is the lowest of a few shapes, in each functional's own lowest spin, which needn't be the measured ground state.", "starting_surface": "Ge₆₀H₂₄, over 135.8 Å². The slab was cut from the bulk crystal, with 5 atomic layers and an H-capped back. The lowest layer and its H are held.", "search": "Basin hopping with short anneals, on the learned potentials PET-MAD-XS and PET-MAD-S (1.6), which have no spin, tried 22,168 structures, with the added atoms on the surface, in its bonds and beneath it. From the lowest, 400 more were tried on another learned potential. The surface's own atoms could move, but none was added or lost. A structure didn't count if a molecule had come off, if two like added atoms had bonded, if one lay among the held atoms, or if it stood over 6 Å above the starting top. DFT calculated 20 of them and relaxed 8, with PET-MAD-S choosing the optimiser's steps. The lowest in this cell needn't be the real surface's form, nor one that it can reach.", "known_errors": "This kind's check against measurements passed for structures, and missed for energies and levels. In r²SCAN+rVV10, 25 bond lengths of adatoms on metals, Si and Ge were off by a mean 1.3% (0.03 Å), and the commonest site was right in all 30 layers, though for I on Ni(100) the lowest structure was a rebuilt one, and not the measured overlayer. It overbound H, O, Cl and I on metals by a mean 12% of the bond to the free atom (0.41 eV in 14 cases, against a mark of 8%), and by 28% in the four with a halogen. On those 14, rev-vdW-DF2 erred by 12% and RPBE by 5%. They take the lowest calculated coverage, which can be below the measured one. In r²SCAN+rVV10, eight changes of a work function, ionisation energy or electron affinity were off by a mean 38% (0.51 eV, against a mark of 25%), and 11 of 12 measured signs were right. The largest error was 87% (2.6 eV), for O on diamond, where the search found a rebuilt layer that the real surface needn't have. No binding energy was checked on a semiconductor. Against nine measured enthalpies of reactions among main-group gases, the bare electronic energies were off by a mean 2% (0.16 eV) in r²SCAN+rVV10, 8% in RPBE, 5% in rev-vdW-DF2 and 2% in HSE06. Against four of tungsten's fluorides, which also lack spin–orbit coupling, r²SCAN+rVV10 overbound by a mean 7% (0.9 eV). Removal energies haven't been checked against measurements, and aren't etch rates. They can jump by several eV between coverages, with how well the hole heals. Of about 1,600 whose remaining atoms another calculation also reached, a fifth were over 10% lower with the rest in its lowest known form. RPBE's removal energies can be far below the others'. In one test each on Si, TiN and HfO₂, relaxing the slabs in RPBE at its own volume raised them by 1, 5 and 19% (up to 0.65 eV), which closed under a fifth of that difference. A second search, twice as hard and from another seed, ended over 0.05 eV a cell above or below the first in 3 of 78 plain overlayers, and in 33 of 76 rebuilt layers. Those 33 differed by a median 3% of the mean reaction energy (0.04 eV), and four by over 10%. On the same structures and one k-point, VASP differed from our DFT code by a mean 0.7% in both 173 reaction energies (0.01 eV) and 100 removal energies (0.03 eV). Lower structures can still have been missed. A rebuilt layer's shift of levels depends on the structure that its search ended in, which all the methods share. In 76 such layers a second search moved it by a mean 22% (0.24 eV) in r²SCAN+rVV10, and by up to 2 eV, with a change of sign. It moved 78 plain overlayers' shifts by a mean 4%, and seven of those by 0.05 to 0.5 eV.", "lowest_structure_in_r²SCAN+rVV10": "Back bonds broken in the cell: 25. Added atoms that lie beneath a neighbour: 12. Atoms other than H, N, O, S and halogens that lie over 1.2 Å from the starting places that they best match: 5 Ge (up to 4.1 Å; 4 lifted by over 1.5 Å, and at most 2.7).", "reaction_energies_eV (negative is downhill)": [{"reaction": "1/2 O₂(g) → O(surface)", "mean_from_the_starting_surface": {"r²SCAN+rVV10": -2.64, "RPBE": -2.15, "rev-vdW-DF2": -2.51, "HSE06": -2.47}, "methods_on_its_sign": "they agree", "mean_from_24_to_36_in_the_cell": {"r²SCAN+rVV10": -2.42, "RPBE": -2.03, "rev-vdW-DF2": -2.3, "HSE06": -2.28}}, {"reaction": "O(g) → O(surface)", "mean_from_the_starting_surface": {"r²SCAN+rVV10": -5.47, "RPBE": -5.04, "rev-vdW-DF2": -5.6, "HSE06": -5.18}, "methods_on_its_sign": "they agree"}, {"reaction": "H₂O(g) → O(surface) + H₂(g)", "mean_from_the_starting_surface": {"r²SCAN+rVV10": -0.16, "RPBE": 0.21, "rev-vdW-DF2": -0.09, "HSE06": 0.15}, "methods_on_its_sign": "they disagree, though the two with dispersion agree"}], "taking_off_an_atom": {"about": "The energy to take one atom of the surface into the gas, alone or with ligands from within 5 Å. PET-MAD-S ranked up to 12 unlike atoms that have enough within that reach, mostly with only their own and the nearest others, and DFT relaxed what the easiest of those left behind. That had no further search, so each value is an upper bound on its reaction's energy in this cell. A lone atom was taken from a modified site. Bonds and moves are net changes, since a like atom can drop into the hole. Only these products were tried.", "from_this_surface": [{"leaves_as": "Ge(g)", "its_unpaired_electrons_in_r²SCAN+rVV10": 2, "energy_eV": {"r²SCAN+rVV10": 4.46, "RPBE": 4.54, "rev-vdW-DF2": 4.6, "HSE06": 4.47}, "methods_on_the_sign": "they agree", "bonds_cut": {"Ge–O": 4}, "net_bonds_gained_by_the_rest": {"Ge–O": 5, "Ge–Ge": -2}, "atoms_tried": 12, "largest_move_of_the_rest_Å": 2.74}, {"leaves_as": "GeO(g)", "its_unpaired_electrons_in_r²SCAN+rVV10": 0, "energy_eV": {"r²SCAN+rVV10": 2.91, "RPBE": 0.96, "rev-vdW-DF2": 2.29, "HSE06": 2.17}, "methods_on_the_sign": "they agree", "bonds_cut": {"Ge–Ge": 1, "Ge–O": 5, "O–H": 1}, "net_bonds_gained_by_the_rest": {"Ge–O": 2, "O–H": 1}, "its_ligands": "It had 1 of its 1 ligand, but by the net change it left 1 of those behind, and took 1 from other atoms.", "atoms_tried": 12, "largest_move_of_the_rest_Å": 1.88}], "from_the_starting_surface": [{"leaves_as": "GeH(g)", "its_unpaired_electrons_in_r²SCAN+rVV10": 1, "energy_eV": {"r²SCAN+rVV10": 5.27, "RPBE": 4.0, "rev-vdW-DF2": 4.51, "HSE06": 5.09}, "methods_on_the_sign": "they agree", "bonds_cut": {"Ge–Ge": 3}, "net_bonds_gained_by_the_rest": {"Ge–Ge": 2}, "its_ligands": "It had 1 of its 1 ligand already.", "atoms_tried": 2, "largest_move_of_the_rest_Å": 1.29, "doubts": ["Some of these results are doubtful; see the notes after them."], "notes_on_the_results": {"doubts": ["It has little or no gap in r²SCAN+rVV10, and the mesh was chosen for a slab with one."]}}]}, "the_modified_layer": {"about": "All in r²SCAN+rVV10, as means over each group. For the surface's own atoms, two numbers are the values before and after the modification. Bonds are judged by distance. A back bond joins two of the starting surface's atoms, other than H and terminal groups, and counts as broken once it's 25% longer or another atom has gone into it. ICOHP (more negative for a stronger covalent bond, and not a bond energy) and the bond order ICOBI come from our DFT code's own, still provisional projection, and compare only between bonds of the same elements. Bader's charges are left out where their basins are in doubt. Löwdin's depend on the projection, and show only trends.", "added_atoms": [{"atoms": "11 O, bonded to 2 Ge", "height_over_those_Å": 0.56, "Bader_charge_e": -1.27, "Löwdin_charge_e": -0.74, "O–Ge": {"length_Å": 1.777, "range_Å": [1.72, 1.81], "ICOHP_eV": -7.46, "ICOBI": 0.75}}, {"atoms": "11 O, bonded to 2 Ge, with at least one of those over 0.6 Å above it", "height_over_those_Å": -0.17, "Bader_charge_e": -1.29, "Löwdin_charge_e": -0.76, "O–Ge": {"length_Å": 1.778, "range_Å": [1.74, 1.88], "ICOHP_eV": -7.35, "ICOBI": 0.74}}, {"atoms": "10 O, bonded to 1 Ge and 1 H", "height_over_those_Å": 0.37, "Bader_charge_e": -1.24, "Löwdin_charge_e": -0.72, "O–Ge": {"length_Å": 1.75, "ICOHP_eV": -8.02, "ICOBI": 0.82}, "O–H": {"length_Å": 0.974, "ICOHP_eV": -9.22, "ICOBI": 0.76}}, {"atoms": "2 O, bonded to 3 Ge", "height_over_those_Å": 0.06, "Bader_charge_e": -1.29, "Löwdin_charge_e": -0.7, "O–Ge": {"length_Å": 1.928, "range_Å": [1.83, 2.11], "ICOHP_eV": -5.2, "ICOBI": 0.56}}, {"atoms": "1 O, bonded to 2 Ge and 1 H", "height_over_those_Å": 0.06, "Bader_charge_e": -1.28, "Löwdin_charge_e": -0.7, "O–Ge": {"length_Å": 2.004, "range_Å": [1.83, 2.18], "ICOHP_eV": -4.65, "ICOBI": 0.47}, "O–H": {"length_Å": 0.987, "ICOHP_eV": -9.12, "ICOBI": 0.72}}, {"atoms": "1 O, bonded to 1 Ge and 1 H, with at least one of those over 0.6 Å above it", "height_over_those_Å": -0.53, "Bader_charge_e": -1.28, "Löwdin_charge_e": -0.74, "O–Ge": {"length_Å": 1.762, "ICOHP_eV": -7.66, "ICOBI": 0.78}, "O–H": {"length_Å": 0.983, "ICOHP_eV": -9.26, "ICOBI": 0.71}}], "lowest_and_highest_added_atom_over_the_starting_top_Å": [-3.11, 2.91], "mean_distance_to_the_nearest_like_added_atom_Å": {"O": 2.66}, "the_surface's_atoms": [{"atoms": "3 Ge, bonded to 1 O of the added atoms", "rise_Å": -0.04, "Bader_charge_e": [0.0, 0.66], "change_of_Löwdin_charge_e": 0.47, "back_bonds_an_atom": {"before": 4.0, "kept": 3.0, "broken": 1.0}, "kept_back_bonds": {"to": "Ge", "length_Å": [2.447, 2.45], "ICOHP_eV": [-5.27, -5.26], "ICOBI": [0.892, 0.842]}}, {"atoms": "3 Ge, bonded to 2 O of the added atoms", "rise_Å": 0.5, "Bader_charge_e": [0.1, 1.24], "change_of_Löwdin_charge_e": 0.76, "back_bonds_an_atom": {"before": 3.7, "kept": 1.7, "broken": 2.0}, "kept_back_bonds": {"to": "Ge", "length_Å": [2.438, 2.501], "ICOHP_eV": [-5.31, -4.92], "ICOBI": [0.913, 0.763]}}, {"atoms": "7 Ge, bonded to 3 O of the added atoms", "rise_Å": 0.11, "Bader_charge_e": [0.18, 1.82], "change_of_Löwdin_charge_e": 1.18, "back_bonds_an_atom": {"before": 3.4, "kept": 1.0, "broken": 2.4}, "kept_back_bonds": {"to": "Ge", "length_Å": [2.438, 2.427], "ICOHP_eV": [-5.31, -5.46], "ICOBI": [0.912, 0.808]}}, {"atoms": "4 Ge, bonded to 4 O of the added atoms", "rise_Å": 0.8, "Bader_charge_e": [0.23, 2.36], "change_of_Löwdin_charge_e": 1.46, "back_bonds_an_atom": {"before": 3.2, "kept": 0.2, "broken": 3.0}, "kept_back_bonds": {"to": "Ge", "length_Å": [2.443, 2.429], "ICOHP_eV": [-5.3, -5.45], "ICOBI": [0.9, 0.814]}}, {"atoms": "3 lifted Ge, bonded to 4 O of the added atoms", "rise_Å": 2.4, "Bader_charge_e": [0.31, 2.51], "change_of_Löwdin_charge_e": 1.56, "back_bonds_an_atom": {"before": 3.0, "kept": 0.0, "broken": 3.0}}, {"atoms": "1 lifted Ge, bonded to 5 O of the added atoms", "rise_Å": 1.63, "Bader_charge_e": [0.31, 2.56], "change_of_Löwdin_charge_e": 1.54, "back_bonds_an_atom": {"before": 3.0, "kept": 0.0, "broken": 3.0}}], "broken_back_bonds_in_the_cell": 25}, "levels_eV": {"about": "The edges are the highest filled and lowest empty levels on the mesh, from the vacuum over the top face. The whole slab's are often states of its untreated back, so the upper half's take only levels with a third or more of their weight above about the starting slab's middle, and can jump by 1 eV or more as a level crosses that share. They are a thin slab's, which may be surface states, and aren't the bulk's ionisation energy or electron affinity.", "edges": {"r²SCAN+rVV10": {"before": {"whole_slab": [-4.43, -3.41], "upper_half": [-4.43, -3.41]}, "after": {"whole_slab": [-6.13, -4.75], "upper_half": [-6.39, -4.75]}}, "HSE06": {"before": {"whole_slab": [-4.59, -3.19], "upper_half": [-4.59, -3.19]}, "after": {"whole_slab": [-6.41, -4.63], "upper_half": [-6.69, -4.63]}}}, "rise_of_the_vacuum_level_over_the_held_atoms'_potential": {"r²SCAN+rVV10": 1.53, "RPBE": 1.4, "rev-vdW-DF2": 1.5, "HSE06": 1.65}}, "other_structures": {"others_that_r²SCAN+rVV10_relaxed_to_within_0.01_to_0.2_eV_a_cell": 0, "some_with_other_sites_or_bonds (which needn't be the next lowest)": [{"r²SCAN+rVV10_energy_above_this_one_eV_a_cell": 0.52, "added_atoms": "14 O bonded to 3 Ge; 10 O bonded to 1 Ge and 1 H; 6 O bonded to 2 Ge, with at least one of those over 0.6 Å above it; 5 O bonded to 2 Ge; 1 O bonded to 1 Ge and 2 H. Broken bonds of the surface's own: 24."}]}, "structure": {"about": "Relaxed in r²SCAN+rVV10, in Cartesian Å, and without its 36 deepest atoms.", "cell": [[12.0, 0.0, 0.0], [0.0, 11.313, 0.0], [0.0, 0.0, 30.0]], "added": ["O 4.03 0.26 15.35", "O 4.72 6.14 14.90", "O 10.16 2.53 14.82", "O 3.54 9.06 14.22", "O 9.58 5.25 14.09", "O 2.06 5.48 14.08", "O 4.23 3.56 13.85", "O 11.63 7.18 13.40", "O 0.19 10.06 13.15", "O 9.87 0.22 13.10", "O 9.14 7.75 13.10", "O 2.45 0.23 12.92", "O 5.11 10.92 12.76", "O 7.62 10.05 12.75", "O 6.50 1.99 12.68", "O 11.77 4.81 12.61", "O 6.34 7.51 12.48", "O 11.72 1.98 12.38", "O 6.81 4.80 12.35", "O 1.98 8.08 12.27", "O 2.11 3.52 12.26", "O 9.14 3.01 12.22", "O 4.14 5.89 12.10", "O 9.66 5.96 11.17", "O 11.54 8.35 10.84", "O 4.39 3.40 10.53", "O 4.17 8.15 10.46", "O 8.09 8.33 10.46", "O 2.01 1.89 10.33", "O 7.39 2.92 10.16", "O 3.52 11.03 9.80", "O 0.40 11.08 9.74", "O 8.01 11.29 9.70", "O 1.84 8.90 9.61", "O 10.11 10.07 9.46", "O 5.90 9.98 9.33"], "others": ["H 3.83 1.20 15.29", "H 10.03 3.50 14.78", "H 4.75 7.09 14.70", "H 1.94 6.22 14.69", "H 8.80 5.67 14.46", "H 5.19 3.49 13.89", "Ge 3.71 10.75 13.86", "Ge 3.77 5.27 13.72", "H 3.08 8.62 13.47", "Ge 10.16 1.95 13.19", "H 0.50 5.14 13.19", "H 11.29 10.48 13.16", "H 8.95 11.17 13.15", "H 1.55 11.16 13.03", "H 6.68 10.28 12.89", "Ge 10.20 6.30 12.82", "Ge 0.26 8.48 12.44", "Ge 7.83 8.39 12.21", "Ge 7.45 3.24 11.89", "Ge 5.28 1.06 11.75", "Ge 0.44 3.40 11.65", "Ge 5.83 6.10 11.56", "Ge 3.27 2.40 11.51", "Ge 2.49 7.58 10.65", "Ge 10.01 0.62 9.84", "Ge 6.23 0.44 9.53", "Ge 9.95 5.43 9.50", "Ge 0.02 9.34 9.43", "Ge 0.05 4.20 9.37", "Ge 1.98 0.46 9.31", "Ge 8.36 9.56 9.25", "Ge 4.18 9.46 9.25", "Ge 2.01 5.65 9.22", "Ge 6.01 5.74 9.14", "Ge 4.04 4.34 9.06", "Ge 7.89 4.21 8.98", "Ge 9.96 6.93 7.36", "Ge 10.02 1.35 7.36", "Ge 6.03 1.49 7.27", "Ge 11.97 2.84 7.26", "Ge 11.92 8.37 7.21", "Ge 5.99 7.18 7.19", "Ge 1.95 7.01 7.18", "Ge 4.00 2.84 7.16", "Ge 8.05 8.46 7.13", "Ge 1.99 1.46 7.11", "Ge 3.92 8.45 7.09", "Ge 8.07 2.80 7.05"]}, "run_times": ["r²SCAN+rVV10 relaxation of the starting surface in our DFT code, with other functionals' single points (84 atoms): 1,181 s on 16 vCPUs (AMD EPYC).", "r²SCAN+rVV10 relaxations of a gas in our DFT code, with other functionals' single points, 7 runs (1 to 3 atoms): 29 to 800 s each on 8 vCPUs (AMD EPYC).", "relaxations with the treatment undone, on the learned potential PET-MAD-S (1.6): 32 s on 16 vCPUs (AMD EPYC).", "r²SCAN+rVV10 relaxations of the surfaces that products leave behind, in our DFT code, with other functionals' single points (82 atoms): 1,580 s on 16 vCPUs (AMD EPYC).", "HSE06 single points in our DFT code, from r²SCAN+rVV10's states, 2 runs (84 to 120 atoms): 108 to 203 s each on one H100.", "a look for atoms to remove, on the learned potential PET-MAD-S (1.6): 17 s on 16 vCPUs (Intel Xeon).", "basin hopping on the learned potentials PET-MAD-XS and PET-MAD-S (1.6), 2 runs (120 atoms): 2,169 to 6,083 s each on 16 vCPUs (AMD EPYC).", "random changes to structures, with no calculation, 2 runs: 7 to 9 s each on 4 vCPUs (Intel Xeon).", "relaxations with a learned potential, and not DFT, 2 runs (120 atoms): 18 to 24 s each on one shared H100.", "r²SCAN+rVV10 relaxations of a coverage's candidates in our DFT code, with other functionals' single points (120 atoms): 5,071 s on 16 vCPUs (AMD EPYC).", "r²SCAN+rVV10 relaxations of the surfaces that products leave behind, in our DFT code, with other functionals' single points (118 atoms): 1,926 s on 32 vCPUs (AMD EPYC)."]}